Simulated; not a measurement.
{"material": "amorphous Nb₅₀La₃₅Hf₁₅ oxide", "nominal_atomic_percent": {"Hf": 4.88, "La": 11.38, "Nb": 16.26, "O": 67.48}, "how_its_cells_were_made": "The learned potential PET-MAD-S 1.6 cooled 6 melts of about 102 atoms (starting temperature 3800 to 4300 K) at 83 to 94 K/ps, with its pressure corrected to DFT's, to 45% of their starting temperature, and then to 300 K in a few ps. VASP, in r²SCAN+rVV10 without spin, then relaxed each glass's atoms and volume at 0 K. Springs kept the hot anions from pairing. So fast a quench leaves more disorder than a real glass has, and the composition may really crystallise or unmix.", "cell": "Number 2 of 6. One cell's values scatter about the glass's.", "atoms_in_the_cell": {"Hf": 5, "La": 11, "Nb": 17, "O": 69}, "structure": {"method": "A learned potential's quench, last relaxed in r²SCAN+rVV10 by our DFT code.", "cubic_cell_side_angstrom": 11.354, "positions_angstrom": {"Hf": [[6.4, 7.68, 2.75], [7.92, 0.68, 4.78], [10.1, 3.0, 10.31], [10.25, 6.18, 4.62], [7.59, 4.49, 1.23]], "La": [[5.2, 10.85, 10.35], [3.77, 5.13, 2.23], [4.88, 1.41, 2.49], [1.7, 5.38, 10.19], [6.55, 7.27, 10.75], [2.51, 8.28, 4.8], [10.31, 2.41, 2.54], [6.09, 8.3, 7.36], [7.54, 4.31, 8.32], [1.44, 0.27, 0.33], [10.65, 10.21, 6.72]], "Nb": [[3.36, 8.53, 1.55], [10.13, 3.34, 6.06], [6.95, 4.21, 4.51], [1.05, 5.37, 6.86], [5.14, 1.76, 7.16], [0.74, 6.64, 1.49], [9.97, 9.72, 10.31], [2.73, 2.84, 5.21], [1.58, 1.92, 8.29], [1.59, 11.3, 3.58], [9.89, 6.82, 9.33], [7.66, 10.62, 1.76], [8.33, 0.83, 8.47], [5.17, 10.19, 4.8], [4.37, 5.36, 7.02], [5.1, 3.41, 10.76], [8.52, 8.67, 4.86]], "O": [[4.52, 8.66, 3.26], [4.25, 9.41, 6.21], [8.19, 8.99, 6.67], [10.46, 8.65, 8.68], [5.44, 8.73, 9.48], [6.44, 9.07, 1.08], [8.27, 4.24, 5.89], [0.59, 0.81, 7.3], [8.07, 8.95, 2.87], [9.0, 8.0, 10.64], [6.44, 8.54, 4.79], [0.7, 3.27, 9.39], [8.29, 2.23, 9.87], [9.72, 2.78, 7.82], [4.81, 7.09, 1.33], [5.58, 6.01, 8.3], [5.86, 5.54, 3.63], [1.17, 10.19, 5.12], [0.99, 6.58, 5.49], [2.61, 0.92, 2.17], [9.53, 2.0, 4.9], [10.76, 4.21, 4.28], [3.77, 4.64, 11.11], [6.45, 11.03, 3.46], [11.2, 6.64, 11.15], [1.31, 4.91, 1.35], [4.41, 1.79, 11.27], [0.38, 6.32, 8.44], [2.35, 6.95, 2.8], [11.11, 1.88, 0.25], [4.66, 0.41, 8.16], [8.23, 6.7, 8.5], [8.9, 10.52, 0.34], [6.6, 2.4, 4.29], [3.13, 2.58, 7.33], [4.27, 1.74, 5.4], [6.17, 0.09, 5.92], [8.81, 0.35, 6.73], [2.26, 0.83, 9.55], [0.78, 3.43, 6.56], [10.82, 6.82, 2.8], [10.31, 8.11, 5.32], [5.21, 3.15, 8.88], [0.1, 0.2, 2.57], [5.57, 4.09, 6.23], [4.37, 6.84, 6.04], [9.33, 3.72, 0.69], [2.27, 7.45, 0.36], [2.76, 4.72, 5.69], [6.38, 0.34, 0.91], [1.41, 1.68, 4.56], [7.02, 2.03, 7.47], [0.18, 9.68, 11.14], [7.27, 10.87, 9.08], [3.55, 10.0, 0.45], [8.53, 0.79, 2.7], [3.44, 3.25, 3.52], [5.77, 3.53, 1.41], [10.0, 11.31, 9.16], [7.45, 6.4, 1.47], [3.68, 10.99, 4.07], [10.41, 5.3, 6.58], [9.19, 10.44, 4.65], [2.7, 5.41, 8.07], [8.22, 4.06, 3.11], [8.33, 6.69, 4.38], [2.02, 9.51, 2.6], [9.7, 4.92, 9.67], [6.76, 4.64, 10.66]]}}, "density": {"method": "The volume that VASP's r²SCAN+rVV10 gave after the learned potential's quench.", "known_error": "It was 4% from the measured density (root mean square) in 45 oxide glasses and dense films.", "g_per_cm3": 5.79}, "thermal_conductivity": {"method": "Calculated by the harmonic theory of Allen and Feldman, in r²SCAN+rVV10 without spin, by our plane-wave PAW DFT code. That relaxed the cell's atoms again at its volume, to 0.003 eV/Å, and found its force constants by perturbation theory, at 500 eV and Γ. They were interpolated to 4×4×4 wavevectors, with the long-ranged forces of the Born charges. A mode's diffusivity sums its couplings to the others by the heat flux, and we gave that sum's delta function a Gaussian's standard deviation of 1 meV, which is four spacings of the lower half of the modes. The modes have Bose–Einstein statistics, and the structure is frozen at every temperature. Anharmonicity, the long free paths of sound waves, any electrons' heat and a film's interfaces are left out.", "known_error": "It usually reads low, and it failed its check on films. For about 55 bulk oxide glasses at room temperature, it gave a median 0.8 of the measured value, and 0.65 to 1.1 for eight in ten. About a quarter of those were measured as diffusivities, which we multiplied by our own heat capacities. For 19 oxide and nitride films the median was 0.8 too, but that range was 0.5 to 1.6, and it predicted the changes between one laboratory's films no better than assuming none. In–Zn and In–Ga–Zn oxides read 0.45 to 0.75, and no oxide of Hf or Zr could be checked. Other temperatures are nearly unchecked, and the cold values can be much lower still, as Si₃N₄'s was at 100 K.", "cautions": ["Some of these results are doubtful; see the notes after them."], "at_300_k_w_per_m_k": 0.699, "along_x_y_and_z_at_300_k_w_per_m_k": [0.661, 0.696, 0.74], "by_temperature_w_per_m_k": {"100 K": 0.362, "150 K": 0.489, "200 K": 0.583, "250 K": 0.65, "300 K": 0.699, "400 K": 0.761, "500 K": 0.796, "600 K": 0.817}, "notes_on_the_results": {"cautions": ["In this cell, some interpolated modes away from Γ are imaginary, and are left out."]}}, "dielectric_response": {"method": "Perturbation theory in r²SCAN+rVV10 by our DFT code, on a shifted 2×2×2 mesh, with the ions' part from the harmonic modes at Γ. One soft mode can dominate that part in a cell.", "known_error": "These weren't themselves checked against measurements. In 356 oxide cells both constants were a median 2% above those of a method in VASP, whose static constant erred by about 25% against measured oxides. That one was 1.6 to 1.8 times too high for five of nine films with much La or Zr, and only 0.4 to 0.6 of the four highest measured constants, those of Nb₂O₅, SrTa₂O₆, LaLuO₃ and a bismuth borate.", "electronic_dielectric_constant": 4.38, "static_dielectric_constant": 21.1, "mean_born_charges_e": {"Hf": 5.04, "La": 4.41, "Nb": 5.66, "O": -2.46}}, "run_times": ["r²SCAN+rVV10 relaxation, perturbation theory with a field and Allen–Feldman sums in our DFT code (102 atoms): 853 s on 16 vCPUs (AMD EPYC)."]}